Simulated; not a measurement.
{"formula": "Li3LaY2Te6", "space_group": "C2/m", "property": "refractive index and optical absorption", "method": {"name": "r²SCAN+rVV10 by independent particles, moved to HSE06's gap, without excitons, local fields, phonons or spin–orbit coupling", "program": "dft", "known_error": "In our tests on 54 crystals with direct gaps over 1.2 eV, it missed the refractive index measured below the gap by 3% on average, while Abbe numbers were about a quarter too high, and absorption near the edge was often only half the measured."}, "notes": ["If p, d or f levels of Te form a band edge, spin–orbit coupling mixes them, which can brighten a weak or forbidden transition, though not one that parity forbids. r²SCAN+rVV10 misplaces the f levels of La, so the transitions from or to them are unreliable.", "The onsets share the error of HSE06's gap. In our tests on 150 semiconductors to which it gave 1 to 4 eV, HSE06 missed the measured gap by 0.3 eV on average, and was up to about 1 eV too narrow in ionic ones.", "Coordinates of k are in the reciprocal axes of the conventional cell.", "The remaining notes are on the crystal's structure and ground state.", "The gap in r²SCAN+rVV10 is typically 20 to 30% too narrow, by our tests.", "With spin–orbit coupling a gap in r²SCAN+rVV10 is usually too narrow, so it needn't be nearer the real one than the gap without."], "caution": "Some of these results are doubtful; see the notes after them.", "values": {"refractive_index_at_long_wavelengths": 2.73, "electronic_permittivity": 7.47, "refractive_index_at_589_nm": 3.11, "refractive_index_at_589_nm_by_polarisation": {"perpendicular to the ab plane": 2.99, "along b": 3.17, "along a": 3.17}, "birefringence_at_long_wavelengths": 0.101, "birefringence_at_589_nm": 0.183, "abbe_number": null, "onset_of_direct_absorption_at_1_per_μm_eV": 2.69, "onset_above_band_gap_eV": 1.12, "onset_of_direct_absorption_at_10_per_μm_eV": 2.83, "direct_absorption_at_589_nm_per_μm": 0, "efficiency_of_an_ideal_solar_cell_0.5_μm_thick_by_direct_absorption_percent": 5.8}, "structure": {"cell": {"a": 7.614, "b": 13.191, "c": 7.471, "beta": 109.82}, "sites": [["Li", "2a", 0, 0, 0], ["Li", "4g", 0, 0.3335, 0], ["La", "2d", 0, 0.5, 0.5], ["Y", "4h", 0, 0.1665, 0.5], ["Te", "4i", 0.2415, 0, 0.7595], ["Te", "8j", 0.2418, 0.1725, 0.2425]], "relaxed_in": "r²SCAN+rVV10", "starting_structure": "a calculated one from the Alexandria database"}, "ground_state": {"method": "r²SCAN+rVV10", "program": "dft", "energy_above_hull_meV_per_atom": 14, "magnetic_order": "none"}, "notes_on_the_results": {"notes": ["Every transition is moved up by 0.34 eV, which makes the least direct gap 2.20 eV, as in HSE06. The band gap in HSE06 is 1.58 eV, and without phonons nothing is absorbed between the two.", "The transition across r²SCAN+rVV10's least direct gap, at the zone-boundary point k = (0.5, 0.5, −0.5), is weak: its Kane energy 2|p|²/m is 0.04 eV, as a mean over polarisations. The first transition at that point whose mean Kane energy is 1 eV or more lies 0.67 eV higher.", "Direct absorption that is under 1 per μm, but can still matter in a thick piece, begins at the least direct gap of 2.20 eV.", "The polarisations' onsets lie close together: their spread, from where one reaches 1 per μm to where all do, is 0.07 eV.", "Up to 9 eV, the mean ε₂, smoothed by 0.1 eV, has peaks of 15 at 3.1 eV and 11 at 5.5 eV.", "The mean index rises by 0.4987 from 656 to 486 nm, for an Abbe number of 4.2, which doesn't count, since the crystal absorbs at or near those wavelengths.", "Sunlight (AM1.5G) offers 26.2 mA/cm² above the band gap of 1.58 eV, of which a film 500 nm thick on a mirror, with no reflection at its front, absorbs 5.1 by direct transitions. With only the radiative loss of a perfect absorber with that gap, a film's efficiency would be 5.8%. With so indirect a gap a real film also absorbs with a phonon's help, as silicon does, and could be far more efficient.", "Spin–orbit coupling, which is left out, narrows the least direct gap by 0.12 eV, and may move the onsets by as much. The absorption at 589 nm could then be much stronger."]}, "run_times": {"this_property": ["HSE06 single point with band energies (12 atoms, 36 k-points, bands at 2 k-points): 13 s on 16 vCPUs (AMD EPYC).", "r²SCAN+rVV10 single point with independent-particle optics (12 atoms, 60 k-points, 154 bands, k·p interpolation between the k-points): 57 s on 4 vCPUs (AMD EPYC).", "r²SCAN+rVV10 single point with independent-particle optics (12 atoms, 60 k-points, 1 k-point for the optics, 45 empty bands): 25 s on 4 vCPUs (AMD EPYC).", "Together these used 8.9 vCPU-minutes."]}}